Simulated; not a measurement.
{"formula": "Ag2GaAlSe4", "space_group": "I-4", "property": "point defect", "of": {"defect": "interstitial H"}, "method": {"name": "HSE06 supercell at one k-point, with the atoms held where r²SCAN+rVV10 left them after a search in PBEsol, and corrected for its size", "program": "VASP 6.6.1, with our DFT code for the band gap and the permittivities, and pydefect 0.10.1 for the correction", "known_error": "Hydrogen's levels were 0.09 eV from measured ones on average in eight semiconductors."}, "notes": ["Charges from +1 to −1 were calculated, in a supercell of 48 atoms whose images lie 10.9 Å apart. There, at one mean-value k-point, away from Γ, VASP relaxed eleven defect structures with PBEsol, and then, with r²SCAN+rVV10, the best at each charge that the defect held. A relaxation stops, often at its first step in the second functional, once it is predicted to gain under 4 meV more in the first or 8 meV in the second, and that gain is counted. One that runs out of steps may have up to 50 meV left. The size correction (after Kumagai and Oba) uses a static permittivity of 9.2 to 9.4 by axis.", "Only its likeliest places were calculated, so a lower one may have been missed. Only the nearest neighbours are listed, so longer bonds may be left out.", "The remaining notes are on the crystal's structure and ground state.", "r²SCAN+rVV10 puts Cu's and Ag's filled d levels too high, so such a compound's gap is typically 0.6 to 1.1 eV too narrow, and can close."], "values": {"host_band_gap_eV": 1.88, "stable_charges": [1, -1], "transition_levels": [{"charges": "+1/-1", "above_valence_band_eV": 1.44, "below_conduction_band_eV": 0.44}]}, "structure": {"cell": {"a": 5.985, "c": 10.886}, "sites": [["Ag", "2a", 0, 0, 0], ["Ag", "2c", 0, 0.5, 0.25], ["Ga", "2b", 0, 0, 0.5], ["Al", "2d", 0, 0.5, 0.75], ["Se", "8g", 0.2163, 0.2509, 0.6259]], "relaxed_in": "r²SCAN+rVV10", "starting_structure": "a calculated one from the Open Quantum Materials Database"}, "ground_state": {"method": "r²SCAN+rVV10", "program": "our DFT code", "energy_above_hull_meV_per_atom": 1, "magnetic_order": "none"}, "notes_on_the_results": {"notes": ["VASP then ran HSE06 on three of the defect's structures and on the perfect cell, with the atoms held. Those are the states that were stable in r²SCAN or might become so, and the hybrid hasn't tested any other charge. The valence-band top is the perfect cell's highest level, moved by r²SCAN's step from its k-point to the true top, and the gap of 1.9 eV is HSE06's by our DFT code.", "As the Fermi level rises through the gap, the defect's charge goes from +1 to −1. (+1/−1) lies 1.44 eV above the valence-band top and 0.44 eV below the conduction-band bottom. It takes more than one electron at once (negative U), and there the charge 0 lies 0.42 eV higher by a hydrogen-like estimate.", "Counting from the valence-band top, the study from r²SCAN+rVV10's energies, in the same gap, has (+1/−1) at 1.29 eV.", "At a charge of +1, it has 1 Se at 1.53 Å, and one Ag atom has moved 0.7 Å away from it. At a charge of −1, it has 1 Al at 1.76 Å and 1 Ga at 1.83 Å."]}, "run_times": {"this_property": ["Our DFT code, r²SCAN single point, 2 runs (8 atoms): 8 s (4×4×4 k-mesh) and 15 s (200 k-points) on 4 vCPUs (AMD EPYC).", "Our DFT code, r²SCAN single point with band energies, 3 runs (8 atoms): from 9 s (4×4×4 k-mesh, bands at 3 k-points) to 21 s (4×4×4 k-mesh, bands at 62 k-points) on 4 vCPUs (AMD EPYC), summing to 40 s.", "Our DFT code, HSE06 single point with band energies (8 atoms, 75 k-points, bands at 2 k-points): 57 s on 16 vCPUs (AMD EPYC).", "Our DFT code, r²SCAN DFPT Γ-point phonons, permittivity and Born charges with their ground state (8 atoms, 128 k-points, further k-points of its own for the field's response): 78 s on 16 vCPUs (AMD EPYC).", "pydefect, finite-size charge corrections, 13 runs: 2 s each on 4 vCPUs, summing to 26 s.", "Its runs, timed or not, include those on the perfect crystal, and the semilocal search for the defect's structures."]}}